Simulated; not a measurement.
{"formula": "ZrV2", "space_group": "P6_3/mmc", "property": "magnetic ordering temperature, exchange couplings and magnons", "method": {"name": "r²SCAN linear response, with a classical Monte Carlo", "program": "The DFT code and UppASD 6.0.2"}, "notes": ["The spins are turned slightly, with all the electrons free to relax, and the energy is mapped on E = −Σ J e·e over pairs of unit vectors, so a positive J favours parallel spins.", "The Curie–Weiss temperature is much rougher than an ordering temperature, and can have the wrong sign where couplings compete.", "A coupling's neighbours are the number of such pairs that an atom of its first site has, on average.", "An element's sites are numbered as they come in the structure.", "The remaining notes are on the crystal's structure and ground state.", "r²SCAN can give a metal moments that are too large, or that the real one lacks, and can choose the wrong order."], "caution": "The crystal's structure or ground state is in some doubt; see the notes after the results.", "structure": {"cell": {"a": 5.211, "c": 8.687}, "sites": [["Zr", "4f", "1/3", "2/3", 0.0649], ["V", "2a", 0, 0, 0], ["V", "6h", 0.8328, 0.6656, 0.25]], "relaxed_in": "r²SCAN", "starting_structure": "a calculated one from the Materials Project"}, "values": {"curie_temperature_K": 220, "mean_field_temperature_K": 426, "curie_weiss_temperature_K": -163, "model_keeps_the_order": true, "magnon_bandwidth_meV": 362, "spin_wave_stiffness_meV_Å2": 577, "exchange_stiffness_pJ_per_m": 4.6, "mean_spins_with_what_they_induce_μB": {"V1": 1.34, "V2": 1.12}, "chief_couplings": [{"pair": "V2–V2", "distance_Å": 2.6, "neighbours": 2, "spins": "parallel", "J_meV": 4.0}, {"pair": "V2–V2", "distance_Å": 2.61, "neighbours": 2, "spins": "parallel", "J_meV": -22.4}, {"pair": "V2–V2", "distance_Å": 4.51, "neighbours": 4, "spins": "parallel", "J_meV": 5.5}, {"pair": "V2–V2", "distance_Å": 5.21, "neighbours": 4, "spins": "parallel", "J_meV": 4.0}, {"pair": "V2–V2", "distance_Å": 5.21, "neighbours": 2, "spins": "parallel", "J_meV": 1.6}, {"pair": "V1–V2", "distance_Å": 2.64, "neighbours": 6, "spins": "opposed", "J_meV": -25.3}, {"pair": "V1–V2", "distance_Å": 4.53, "neighbours": 12, "spins": "opposed", "J_meV": 4.6}, {"pair": "V1–V1", "distance_Å": 4.34, "neighbours": 2, "spins": "parallel", "J_meV": 15.7}, {"pair": "V1–V1", "distance_Å": 5.21, "neighbours": 6, "spins": "parallel", "J_meV": 7.1}]}, "ground_state": {"method": "r²SCAN", "program": "dft", "energy_above_hull_meV_per_atom": null, "magnetic_order": "ferrimagnetic", "kind_of_order_is_decided_in_this_method": false}, "notes_on_the_results": {"notes": ["In this calculation it is a metal. The moment on Zr (0.11 μB) counts as induced, and not as a spin. Induced moments are by Hirshfeld's partitioning.", "All of one atom's couplings add up to: V1 +185, V2 +44.8 meV. In such a sum each counts as positive where it favours this order. The model fades them out between 12 and 24 Å, and each sum is of the faded ones, though the chief couplings are given whole. Couplings that aren't listed change these sums markedly. In the model, parallel spins lie 61 meV per spin above this order, with the structure held.", "In the model this order is stable against every small turn, so no spiral, canting or other order lies lower.", "Pairs with the small moments of V2 carry 91% of the couplings. Such moments change their size as they turn, which the model leaves out, so the temperatures are rough. Couplings that oppose this order cancel 59% of those that favour it. The Monte Carlo's figure is sensitive to errors in that share. In a ferrimagnet the Curie–Weiss temperature describes only the susceptibility far above the transition, and says little about the transition itself.", "The magnons are from linear spin-wave theory without anisotropy. Their stiffness is the geometric mean of three principal values that run from 380 to 1400 meV Å². The higher magnons would be broadened by the electrons' spin flips.", "The response is on a k-mesh of 600 points, with a smearing of 0.1 eV.", "A metal's distant couplings converge slowly. In our test on 142 metals of up to 16 atoms, by the force theorem, a k-mesh 1.5 times as fine, with the couplings faded out by 36 Å, changed the mean-field temperature by a median 1%. It changed those stiffnesses and magnon speeds that we would give as values by a median 3%, and one in ten by over 14%, and it reversed the order's stability against small turns in 9 of the metals.", "The remaining notes are on the crystal's structure and ground state.", "The energy above the hull isn't given, since it didn't pass our checks.", "The magnetic order is undecided, since the lowest states are too close to rank with confidence."]}, "run_times": {"this_property": ["r²SCAN single point (12 atoms, 75 k-points, spin-polarised, light settings): 12 s on 4 vCPUs (AMD EPYC).", "r²SCAN single point with exchange couplings (12 atoms, 600 k-points, spin-polarised): 8.1 min on 16 vCPUs (Intel Xeon).", "UppASD, classical Heisenberg Monte Carlo temperature scan with the model's ground state and spin waves (8 spins and 9,052 couplings per cell, supercells of some thousands of spins): 6.5 min on 4 vCPUs (AMD EPYC).", "Together these used 2.6 vCPU-hours."]}}